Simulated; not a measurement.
{"formula": "TbPdSb2", "space_group": "P4/nmm", "property": "optical response and colour of a metal", "method": {"name": "r²SCAN", "program": "our DFT code", "known_error": "In our tests on 21 metals, its reflectance near 633 nm missed the measured one by 4 percentage points in the median, but by 19 to 28 in copper, TiN and AuAl₂, and in an earlier test by 38 in VN."}, "notes": ["The spectrum is that of independent particles, without local fields or spin–orbit coupling. The free electrons' damping isn't calculated, but taken as 0.1 eV. The transitions between bands are smeared by 0.1 eV, and their lifetimes, which would smooth peaks and dips, are left out.", "A reflectance is a flat surface's at normal incidence, and the colour is that of its mirror reflection in daylight. They and ε are means over polarisations. The film is free-standing and has that mean ε, and the sunlight is AM1.5G. The sphere is far smaller than the wavelength, and a value for a range is a mean over photon energy. The dip is the lowest clear local minimum from 390 to 750 nm, and its place is only rough.", "The lowest plasmon is taken as the first energy at which ε₁ rises through zero with an ε₂ under 2, or under 5 if that zero is sharp. The strongest peak of energy loss can lie far higher. Over 8 eV ε₁ often grazes zero, so the plasmon can be many eV wide, and another zero could have counted. Its energy hasn't been tested against measurement.", "The remaining notes are on the crystal's structure and ground state.", "The ground state's values with spin–orbit coupling are our DFT code's without it, plus the changes that VASP finds in r²SCAN, since our DFT code can't add it with our PAW files that hold 4f electrons in the core."], "structure": {"origin_choice": 2, "cell": {"a": 4.423, "c": 9.61}, "sites": [["Tb", "2c", 0.25, 0.25, 0.2481], ["Pd", "2a", 0.75, 0.25, 0], ["Sb", "2b", 0.75, 0.25, 0.5], ["Sb", "2c", 0.25, 0.25, 0.8401]], "relaxed_in": "r²SCAN", "starting_structure": "a calculated one from the Materials Project"}, "values": {"unscreened_plasma_energy_of_free_electrons_eV": 4.6, "least_unscreened_plasma_energy_over_polarisations_eV": 2.94, "polarisation_of_plasmon_and_onset": "across c", "lowest_plasmon_eV": 14.98, "interband_onset_eV": null, "reflectance_percent": {"450 nm": 46, "550 nm": 42, "633 nm": 58, "650 nm": 60}, "permittivity_at_633_nm": {"ε1": -5.7, "ε2": 9.6}, "dip_in_reflectance": {"wavelength_nm": 520, "reflectance_percent": 39}, "interband_ε2": {"0.5 eV": 101, "0.75 eV": 49, "1 eV": 36, "1.25 eV": 25, "1.5 eV": 15, "2 eV": 9.1, "3 eV": 13, "5 eV": 7.1}, "plasmonic_quality_−ε1/ε2_at_633_nm": 0.59, "colour_CIELAB": {"L*": 73, "a*": 12, "b*": -1, "C*": 12}, "sunlight_absorbed_by_an_opaque_piece_percent": 37, "daylight_through_a_10_nm_film_percent": 42, "width_of_hyperbolic_range_eV": 0.0, "absorption_of_a_small_sphere_in_water_um2_per_um3": {"400 to 700 nm": 20, "700 to 1350 nm": 5.2}, "mean_interband_ε2_from_800_to_2500_nm": 39}, "ground_state": {"method": "r²SCAN", "program": "our DFT code", "energy_above_hull_meV_per_atom": 65, "magnetic_order_without_4f_moments": "none"}, "notes_on_the_results": {"notes": ["Our DFT code found the electrons' ground state again for the spectrum, with its own PAW datasets, at the structure that an earlier build had relaxed. The spectrum's ε₁ includes, at each photon energy, the part from the empty bands above those that are summed, and from the atoms' cores where their datasets allow that.", "The free electrons' plasma energy is 4.60 eV (5.2 across c and 2.9 along c). The plasmon is given for light polarised across c, where the crystal conducts best. That polarisation's ε₁ first rises through zero at 2.34 eV, but with an ε₂ of 9.5 that is too damped to count as a plasmon. The lowest zero that is sharp, or has little loss, is the plasmon at 14.98 eV.", "Up to 8 eV, the mean ε₂ of the transitions between bands has a local peak of 14 at 2.8 eV. For light polarised across c, the ε₂ of the transitions between bands is already over 1 at 0.3 eV, the lowest energy that is looked at, so no onset is given. A clear window, in which it stays under 1 just above the plasmon, is looked for only where the plasmon lies under 5 eV.", "At 633 nm, by axis, ε is −8.2 + 9.3i across c and −0.68 + 10i along c. Depending on the polarisation, it reflects 64% across c and 44% along c, a contrast of 20 points.", "Between 0.5 and 5 eV, a small sphere of it in water absorbs with its most prominent peak at 2.16 eV, where its cross-section for each volume is 24 μm² per μm³ and ε is −3.4 + 8.6i for the polarisation that absorbs most. By 5 eV that cross-section has risen further, to 57. The sphere's plasmon needs ε₁ near −3.5 and a small ε₂.", "From 2.76 eV to 4.45 eV, ε₁ is negative for one polarisation and positive for another, and that is the widest of several such stretches. But to count as hyperbolic it has to be larger in size than ε₂ in both, and no such range is 0.05 eV wide. Within that stretch it comes nearest at 2.98 eV, where ε is −4.4 + 14i across c and 3.2 + 11i along c.", "The 4f electrons of Tb are held in the core, so their absorption is missing.", "The remaining notes are on the crystal's structure and ground state.", "Tb is calculated as trivalent, with its 4f electrons held in the core, so their moment and levels are left out. For the structure and ground state, its PAW file is pslibrary's, regenerated with an added f projector that was set by agreement with VASP."]}, "run_times": {"this_property": ["Our DFT code, r²SCAN single point with independent-particle optics (8 atoms, 294 k-points, 75 empty bands, k·p interpolation between 147 of the k-points): 29 s on 16 vCPUs (Intel Xeon)."]}}